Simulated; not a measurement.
{"material": "A free film of polar orthorhombic (Pca2₁) HfO2 with (100) faces, 6 layers of cations thick, in a 1×2 cell, at its crystal's own lattice, bare, doped with 1 × (1 La for Hf and 1 interstitial H) in the cell", "series": ["A free film of HfO2, 6 layers of cations thick, with 4 in each, at its crystal's own lattice, doped with 1 × (1 La for Hf and 1 interstitial H) in the cell. What changes is the phase and its face.", "A free film of polar orthorhombic (Pca2₁) HfO2 with (100) faces, 6 layers of cations thick, in a 1×2 cell, at its crystal's own lattice, bare, doped with 1 × (a dopant's neutral group) in the cell. What changes is the dopant.", "A free film of a compound in the phase polar orthorhombic (Pca2₁) with (100) faces, 6 layers of cations thick, in a 1×2 cell, at its crystal's own lattice, bare, doped with 1 × (1 La for the host's cation and 1 interstitial H) in the cell. What changes is the compound."], "method": "Plane-wave PAW DFT in VASP 6.6.1, with static nuclei and a 600 eV cutoff, on a neutral periodic film of Hf23LaO48H with 14 Å of vacuum and a dipole correction. It was cut from the crystal's r²SCAN+rVV10 structure (indexed on a cell of 5.225, 5.015 and 5.038 Å at 90.0°, 90.0° and 90.0°), with a face of 5.015 × 10.076 Å at 90.0°. Energies are on a 2×1 k-mesh that is shifted off Γ. Levels are on a 2×1 one with Γ, which can miss a band's edge, and so are HSE06's energies, as differences from r²SCAN+rVV10's. One-shot HSE06 is HSE06's energy and levels on r²SCAN+rVV10's orbitals, without self-consistency. There is no vibrational energy, substrate or electrode. The cell has 24 cation sites, 4 in each layer, so the dopants aren't dilute. At each depth the learned potential PET-MAD, with an electrostatic term of ours, searched their sites and surroundings, from the undoped film's r²SCAN+rVV10 structure. The dopants stay in the named layers of cations, or for an anion beside them, and anything that only balances their charge may lie about a layer further. The middle is only 2 layers under a face's, so it isn't the bulk. It is both central layers, which dopants may share, so the sign of the vacuum's step there can depend on which the search took. r²SCAN+rVV10 relaxed the lowest few, with every atom free and steps from PET-MAD, and the other functionals' values are single points on the lowest that keeps the phase, or failing that the lowest. For the solution energy the undoped film takes up 1 cation of hexagonal La2O3 and 0.5 H2O and gives off 1 cation of monoclinic HfO2, with molecules as free ones at 0 K. By our own mark, a doped film keeps its phase if the bonds of the half of its cations that lie furthest from the dopants are, as vectors, within 0.16 Å of the undoped film's on average.", "known_errors": ["r²SCAN+rVV10's segregation energies, against 4 estimated from annealed surfaces (Y in ZrO2 and Al2O3, Ca in MgO and Mg in Al2O3): 143% off on average (our mark is 50%), and 3 are too large in size; 4 of 4 have the right sign. This missed our marks. Their trends across dopants, and the solution energies, are unchecked.", "The crystals' ionisation energies in HSE06, one-shot or self-consistent, against 9 from photoemission on oxides and GaN: 7% off on average (our mark is 10%), and 3 are too large in size; the changes between them are 71% off (mark 50%), and 24 of 27 go the right way. This missed our marks.", "A search with twice the effort, from another seed, found a lower form, by over 0.05 eV a cell, in 3 of 35 of the dopants' depths that keep their phase. The largest gain was 1.05 eV a cell, or 70% of their mean solution energy.", "In PBEsol, Quantum ESPRESSO's energies for each area differ from VASP's by 1.1% on average, in 82 of our bare films.", "On average over the 348 of our bare HfO2 films that had both, one-shot HSE06 differs from self-consistent HSE06 by 0.3% in the energy for each area, +0.05 eV (+0.6%) in the ionisation energy and +0.13 eV (+2.5%) in the gap.", "Another code, our DFT code, with its own PAW files, puts the polar, antipolar and tetragonal crystals' r²SCAN+rVV10 energies over the monoclinic's within 2.1 meV per cation of VASP's, and within 3.5%.", "A dopant's own empty level may be further off. One-shot gaps are wider than self-consistent ones by 10% in TiO2, 32% in CeO2, and within 5% of them in our other compounds that had both.", "A doped film often has several nearly tied forms, and which is lowest can change the vacuum's step by 1 eV, or as much as its whole size."], "doubts": ["Some of these results are doubtful; see the notes after them."], "thickness_at_the_crystal's_density_nm": 1.57, "segregation_energy_eV_per_La": {"about": "The film's energy with the dopants there, over that with them in its middle.", "in the top layer": {"r²SCAN+rVV10": -2.915, "r²SCAN": -2.811, "PBEsol": -2.568, "LDA": -2.673, "one-shot HSE06": -2.697, "methods_agree_on_the_sign": "yes"}, "in the second layer": {"r²SCAN+rVV10": -0.447, "r²SCAN": -0.363, "PBEsol": -0.428, "LDA": -0.507, "one-shot HSE06": -0.263, "methods_agree_on_the_sign": "yes"}}, "about_the_edges": "Against the vacuum beside each face. The film's own edges are its last filled and first empty levels, wherever in the film they lie.", "the_undoped_film's_own_edges_eV": {"r²SCAN+rVV10": {"top": {"ionisation_energy": 7.66, "electron_affinity": 3.38}, "bottom": {"ionisation_energy": 7.66, "electron_affinity": 3.38}, "gap": 4.29}, "one-shot HSE06": {"top": {"ionisation_energy": 8.44, "electron_affinity": 2.91}, "bottom": {"ionisation_energy": 8.43, "electron_affinity": 2.9}, "gap": 5.53}}, "about_the_sites": "Coordinations are Hoppe's effective ones, with their weighted bond lengths, and charges are Bader's.", "with_the_dopants": {"in the top layer": {"search": "PET-MAD relaxed 575 starts, of which 17 left the phase, and r²SCAN+rVV10 relaxed 4. Of PET-MAD's starts, 3 came from the forms that like dopants or hosts take. The others ended -0.39 (out of the phase), +0.02 and +0.02 eV from this one.", "r²SCAN+rVV10_change_in_the_bonds_far_from_them_A": 0.01, "that_change_in_each_layer_from_the_top_A": [0.35, 0.11, 0.03, 0.01, 0.01, 0.0], "solution_energy_eV_per_La": {"r²SCAN+rVV10": -2.245, "r²SCAN": -2.113, "PBEsol": -2.009, "LDA": -2.376, "one-shot HSE06": -2.015, "methods_agree_on_the_sign": "yes"}, "change_from_the_undoped_film_in_the_top's_vacuum_over_the_bottom's_eV": {"r²SCAN+rVV10": -1.12, "r²SCAN": -1.12, "PBEsol": -1.08, "LDA": -1.09}, "the_film's_own_edges_eV": {"r²SCAN+rVV10": {"top": {"ionisation_energy": 6.55, "electron_affinity": 2.26}, "bottom": {"ionisation_energy": 7.67, "electron_affinity": 3.38}, "gap": 4.3}, "one-shot HSE06": {"top": {"ionisation_energy": 7.33, "electron_affinity": 1.78}, "bottom": {"ionisation_energy": 8.45, "electron_affinity": 2.9}, "gap": 5.54}}, "r²SCAN+rVV10_sites": [{"what": "La", "depth_under_the_top_layer_A": -0.55, "coordination": 3.8, "bond_A": 2.316, "bader_charge_e": 2.19}, {"what": "H", "depth_under_the_top_layer_A": -1.41, "distances_to_those_before_A": [2.92]}]}, "in the second layer": {"search": "PET-MAD relaxed 599 starts, of which 125 left the phase, and r²SCAN+rVV10 relaxed 4. Of PET-MAD's starts, 10 came from the forms that like dopants or hosts take. The others ended +0.05 (out of the phase), +0.13 and +0.35 eV from this one.", "r²SCAN+rVV10_change_in_the_bonds_far_from_them_A": 0.03, "that_change_in_each_layer_from_the_top_A": [0.98, 0.48, 0.13, 0.04, 0.02, 0.01], "solution_energy_eV_per_La": {"r²SCAN+rVV10": 0.223, "r²SCAN": 0.335, "PBEsol": 0.131, "LDA": -0.21, "one-shot HSE06": 0.419, "methods_agree_on_the_sign": "no"}, "change_from_the_undoped_film_in_the_top's_vacuum_over_the_bottom's_eV": {"r²SCAN+rVV10": -0.86, "r²SCAN": -0.86, "PBEsol": -0.82, "LDA": -0.81}, "the_film's_own_edges_eV": {"r²SCAN+rVV10": {"top": {"ionisation_energy": 6.82, "electron_affinity": 2.7}, "bottom": {"ionisation_energy": 7.67, "electron_affinity": 3.55}, "gap": 4.12}, "one-shot HSE06": {"top": {"ionisation_energy": 7.6, "electron_affinity": 2.21}, "bottom": {"ionisation_energy": 8.45, "electron_affinity": 3.06}, "gap": 5.39}}, "r²SCAN+rVV10_sites": [{"what": "La", "depth_under_the_top_layer_A": 2.51, "coordination": 5.6, "bond_A": 2.381, "bader_charge_e": 2.15}, {"what": "H", "depth_under_the_top_layer_A": -0.45, "distances_to_those_before_A": [2.97]}]}, "in the middle": {"search": "PET-MAD relaxed 575 starts, of which 244 left the phase, and r²SCAN+rVV10 relaxed 3. Of PET-MAD's starts, 3 came from the forms that like dopants or hosts take. The others ended -0.03 (out of the phase) and +0.07 eV from this one.", "r²SCAN+rVV10_change_in_the_bonds_far_from_them_A": 0.07, "that_change_in_each_layer_from_the_top_A": [0.02, 0.04, 0.1, 0.27, 0.27, 0.19], "solution_energy_eV_per_La": {"r²SCAN+rVV10": 0.67, "r²SCAN": 0.698, "PBEsol": 0.559, "LDA": 0.297, "one-shot HSE06": 0.682, "methods_agree_on_the_sign": "yes"}, "change_from_the_undoped_film_in_the_top's_vacuum_over_the_bottom's_eV": {"r²SCAN+rVV10": 0.13, "r²SCAN": 0.13, "PBEsol": 0.13, "LDA": 0.13}, "the_film's_own_edges_eV": {"r²SCAN+rVV10": {"top": {"ionisation_energy": 7.67, "electron_affinity": 3.36}, "bottom": {"ionisation_energy": 7.54, "electron_affinity": 3.23}, "gap": 4.31}, "one-shot HSE06": {"top": {"ionisation_energy": 8.45, "electron_affinity": 2.89}, "bottom": {"ionisation_energy": 8.32, "electron_affinity": 2.75}, "gap": 5.56}}, "r²SCAN+rVV10_sites": [{"what": "La", "depth_under_the_top_layer_A": 8.15, "coordination": 6.8, "bond_A": 2.388, "bader_charge_e": 2.16}, {"what": "H", "depth_under_the_top_layer_A": 10.7, "distances_to_those_before_A": [2.61]}]}}, "r²SCAN+rVV10_structure_with_the_dopants_in_the_top_layer": {"cell_A": [[5.015, 0.0, 0.0], [0.0, 10.076, 0.0], [0.0, 0.0, 29.7]], "fractional_positions": {"H": "0.3589 0.3767 0.7637", "O": "0.5045 0.4382 0.7568; 0.8586 0.7581 0.7505; 0.4307 0.9848 0.7474; 0.0524 0.2747 0.7445; 0.9648 0.5373 0.6917; 0.9221 0.0439 0.6907; 0.5003 0.2461 0.6784; 0.4598 0.7531 0.6747; 0.5068 0.4924 0.6637; 0.4541 0.0051 0.6601; 0.9448 0.7987 0.6540; 0.9801 0.2819 0.6525; 0.0734 0.5498 0.6027; 0.0608 0.0429 0.6002; 0.5426 0.2498 0.5869; 0.5455 0.7469 0.5860; 0.5423 0.4984 0.5762; 0.5362 0.9981 0.5755; 0.0707 0.2996 0.5625; 0.0677 0.7956 0.5618; 0.9415 0.5482 0.5131; 0.9395 0.0484 0.5127; 0.4696 0.2473 0.4978; 0.4675 0.7472 0.4975; 0.4714 0.4971 0.4881; 0.4693 0.9971 0.4879; 0.9415 0.2974 0.4735; 0.9393 0.7982 0.4733; 0.0684 0.5466 0.4244; 0.0669 0.0465 0.4242; 0.5398 0.2471 0.4100; 0.5398 0.7469 0.4099; 0.5369 0.4962 0.3982; 0.5357 0.9962 0.3980; 0.0661 0.2944 0.3854; 0.0656 0.7939 0.3853; 0.9539 0.5375 0.3345; 0.9539 0.0373 0.3343; 0.4799 0.2455 0.3235; 0.4794 0.7455 0.3234; 0.4840 0.4940 0.3053; 0.4841 0.9939 0.3051; 0.9606 0.2793 0.2973; 0.9600 0.7796 0.2972; 0.0102 0.5087 0.2429; 0.0104 0.0089 0.2428; 0.4992 0.2417 0.2364; 0.4988 0.7414 0.2363", "La": "0.2490 0.6480 0.7347", "Hf": "0.2494 0.1257 0.7133; 0.7034 0.8852 0.7089; 0.7754 0.3725 0.7080; 0.7452 0.6271 0.6332; 0.7385 0.1219 0.6294; 0.2832 0.3795 0.6212; 0.2662 0.8683 0.6195; 0.2664 0.1233 0.5428; 0.2732 0.6213 0.5427; 0.7416 0.3725 0.5317; 0.7378 0.8721 0.5316; 0.7402 0.6226 0.4542; 0.7388 0.1222 0.4542; 0.2716 0.3714 0.4434; 0.2704 0.8715 0.4432; 0.2666 0.6227 0.3653; 0.2657 0.1230 0.3652; 0.7423 0.3710 0.3548; 0.7419 0.8709 0.3547; 0.7458 0.6253 0.2738; 0.7460 0.1253 0.2738; 0.2626 0.3685 0.2679; 0.2624 0.8684 0.2678"}}, "notes_on_the_results": {"doubts": ["The film with the dopants in the top layer is only metastable. Another, in which the bonds far from them change by 0.49 Å, lies 0.39 eV a cell lower in r²SCAN+rVV10. No barrier towards the lower film was calculated, so this one may only rest on a shoulder on the way there.", "With the host's own atoms put back, the film with the dopants in the second layer relaxes in PET-MAD to 0.97 eV over the undoped film, so its values probably include a lasting rearrangement of the host.", "The film with the dopants in the middle is only metastable. Another, in which the bonds far from them change by 0.27 Å, lies 0.03 eV a cell lower in r²SCAN+rVV10. No barrier towards the lower film was calculated, so this one may only rest on a shoulder on the way there.", "With the dopants in the second layer, the H has ended at the top face, so the values there include its own segregation.", "The undoped film may have such a lower form too, whether or not its own record has found one, so this doesn't show that the dopants cause it."]}, "run_times": ["a crystal's r²SCAN+rVV10 relaxation in VASP, with steps from PET-MAD, 2 runs (5 to 12 atoms): 430 to 461 s each on 8 vCPUs (AMD EPYC).", "a search of the faces with the learned potential PET-MAD, 4 runs (36 to 72 atoms): 100 to 260 s each on 16 vCPUs (AMD EPYC, Intel Xeon).", "a film's r²SCAN+rVV10 relaxation in VASP, with steps from PET-MAD, 19 runs (36 to 73 atoms): 776 to 3,577 s each on 16 vCPUs (AMD EPYC, Intel Xeon).", "a search of the dopants' sites with the learned potential PET-MAD, 12 runs (73 atoms): 234 to 471 s each on 32 vCPUs (AMD EPYC, Intel Xeon).", "a search of the dopants' sites with the learned potential PET-MAD, 7 runs (73 atoms): 25 to 129 s each on 8 vCPUs (AMD EPYC, Intel Xeon).", "a film's single points in VASP, in r²SCAN+rVV10, r²SCAN, PBEsol and the LDA, with Bader's charges by critic2, 4 runs (72 to 73 atoms): 1,586 to 2,021 s each on 16 vCPUs (AMD EPYC, Intel Xeon).", "a film's one-shot HSE06 single point in VASP, after one in r²SCAN+rVV10, 4 runs (72 to 73 atoms): 925 to 1,880 s each on 16 vCPUs (AMD EPYC, Intel Xeon).", "a crystal's single points in VASP, in r²SCAN+rVV10, r²SCAN, PBEsol and the LDA, with Bader's charges by critic2, 2 runs (5 to 24 atoms): 186 to 468 s each on 8 vCPUs (AMD EPYC).", "a crystal's one-shot HSE06 single point in VASP, after one in r²SCAN+rVV10, 3 runs (5 to 24 atoms): 135 to 284 s each on 8 vCPUs (AMD EPYC).", "a crystal's r²SCAN+rVV10 relaxation in VASP, with steps from PET-MAD (12 atoms): 473 s on 16 vCPUs (AMD EPYC).", "a crystal's single points in VASP, in r²SCAN+rVV10, r²SCAN, PBEsol and the LDA, with Bader's charges by critic2 (12 atoms): 176 s on 16 vCPUs (AMD EPYC).", "a molecule's r²SCAN+rVV10 relaxation in VASP, and its single points in the other functionals (3 atoms): 457 s on 16 vCPUs (AMD EPYC)."]}